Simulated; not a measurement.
{"formula": "K5TeO6", "space_group": "C2/m", "property": "magnetic ordering temperature, exchange couplings and magnons", "method": {"name": "r²SCAN linear response, with a classical Monte Carlo", "program": "The DFT code and UppASD 6.0.2"}, "notes": ["These values belong to the calculated collinear order, which may well not be the real one, and another order would have others.", "The spins are turned slightly, with all the electrons free to relax, and the energy is mapped on E = −Σ J e·e over pairs of unit vectors, so a positive J favours parallel spins.", "The Curie–Weiss temperature is much rougher than an ordering temperature, and can have the wrong sign where couplings compete.", "A coupling's neighbours are the number of such pairs that an atom of its first site has, on average.", "An element's sites are numbered as they come in the structure.", "The values leave out spin–orbit coupling.", "The remaining notes are on the crystal's structure and ground state.", "Without a U, r²SCAN can turn an insulating oxide or halide with moments into a metal.", "r²SCAN can give a metal moments that are too large, or that the real one lacks, and can choose the wrong order."], "caution": "Some of these results are doubtful; see the notes after them.", "values": {"curie_temperature_K": 34, "mean_field_temperature_K": 117, "curie_weiss_temperature_K": 117, "model_keeps_the_order": true, "magnon_bandwidth_meV": 551, "spin_wave_stiffness_meV_Å2": 185, "exchange_stiffness_pJ_per_m": 0.35, "mean_spins_with_what_they_induce_μB": {"O1": 0.2, "O2": 0.15}, "chief_couplings": [{"pair": "O1–O2", "distance_Å": 2.75, "neighbours": 2, "J_meV": 4.8}, {"pair": "O1–O2", "distance_Å": 2.76, "neighbours": 2, "J_meV": 4.6}, {"pair": "O1–O2", "distance_Å": 5.3, "neighbours": 2, "J_meV": 0.49}, {"pair": "O2–O2", "distance_Å": 2.76, "neighbours": 1, "J_meV": 2.0}, {"pair": "O2–O2", "distance_Å": 2.76, "neighbours": 1, "J_meV": 0.6}, {"pair": "O2–O2", "distance_Å": 3.91, "neighbours": 1, "J_meV": 11.2}, {"pair": "O2–O2", "distance_Å": 5.23, "neighbours": 1, "J_meV": 1.0}, {"pair": "O2–O2", "distance_Å": 5.23, "neighbours": 1, "J_meV": 0.5}, {"pair": "O1–O1", "distance_Å": 3.74, "neighbours": 1, "J_meV": 0.8}, {"pair": "O1–O1", "distance_Å": 3.89, "neighbours": 1, "J_meV": 15.9}]}, "structure": {"cell": {"a": 6.485, "b": 11.028, "c": 6.272, "beta": 111.16}, "sites": [["K", "2a", 0, 0, 0], ["K", "4g", 0, 0.3279, 0], ["K", "4h", 0, 0.1662, 0.5], ["Te", "2d", 0, 0.5, 0.5], ["O", "4i", 0.3205, 0, 0.6902], ["O", "8j", 0.1887, 0.3749, 0.6951]], "relaxed_in": "r²SCAN", "starting_structure": "a calculated one from the Alexandria database"}, "ground_state": {"method": "r²SCAN", "program": "dft", "energy_above_hull_meV_per_atom": 41, "magnetic_order": "ferromagnetic", "kind_of_order_is_decided_in_this_method": false}, "notes_on_the_results": {"notes": ["No d or f shell in it has a moment of over 0.25 μB, so the model takes the atoms with the largest moments for its spins. Such moments needn't act as rigid spins, so its temperatures may be far off.", "An oxide or a halide without a gap is often a false metal, whose couplings can be far from the real crystal's.", "In this calculation it is a metal.", "All of one atom's couplings add up to: O1 +35.5, O2 +26.4 meV. The model fades them out between 12 and 24 Å, and each sum is of the faded ones, though the chief couplings are given whole.", "In the model this order is stable against every small turn, so no spiral, canting or other order lies lower.", "Moments this small change their size as they turn, which the model leaves out, so the temperatures may be wrong by a factor of two or more.", "The magnons are from linear spin-wave theory without anisotropy. Their stiffness is the geometric mean of three principal values that run from 130 to 280 meV Å². The higher magnons would be broadened by the electrons' spin flips. The model holds these small moments at a fixed size, so its magnons may be far off.", "The response is on a k-mesh of 512 points, with a smearing of 0.1 eV.", "A metal's distant couplings converge slowly. In our test on 142 metals of up to 16 atoms, by the force theorem, a k-mesh 1.5 times as fine, with the couplings faded out by 36 Å, changed the mean-field temperature by a median 1%. It changed those stiffnesses and magnon speeds that we would give as values by a median 3%, and one in ten by over 14%, and it reversed the order's stability against small turns in 9 of the metals.", "The remaining notes are on the crystal's structure and ground state.", "The magnetic order is undecided, since the lowest states are too close to rank with confidence.", "The ground state's Fermi level lies about 0.1 eV below a gap of about 2.7 eV, with 1 hole between them for every 12 atoms."]}, "run_times": {"this_property": ["r²SCAN single point (12 atoms, 80 k-points, spin-polarised, light settings): 18 s on 4 vCPUs (Intel Xeon).", "r²SCAN single point with exchange couplings (12 atoms, 8×8×8 k-mesh, spin-polarised): 4.7 min on 16 vCPUs (Intel Xeon).", "UppASD, classical Heisenberg Monte Carlo temperature scan with the model's ground state and spin waves (6 spins and 4,976 couplings per cell, supercells of some thousands of spins): 7.7 min on 2 vCPUs (AMD EPYC).", "Together these used 92 vCPU-minutes."]}}